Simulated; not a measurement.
{"formula": "TiCoSb", "space_group": "F-43m", "property": "the elastic constants, and the bulk, shear and Young's moduli", "method": {"name": "small strains, starting from the crystal as relaxed in optB88-vdW", "program": "VASP 6.6.1", "run_in": "optB88-vdW", "as_run": ["VASP strained the relaxed crystal, in optB88-vdW."], "in_general": "The cell is strained slightly along each independent direction, its atoms are relaxed, and the elastic constants are read from the stresses, in the ground state's own method and magnetic order. The moduli are Hill's means for a dense polycrystal at 0 K. They say how a perfect crystal gives at first, and nothing of when it yields or breaks. Our DFT code, VASP or ABINIT gives the forces and stresses, and our own scripts fit the constants to them. Outside our DFT code they also relax the atoms, and they correct VASP's stress for its cutoff."}, "notes": ["VASP strained the relaxed crystal, in optB88-vdW."], "values": {"bulk_modulus_in_GPa": 142, "shear_modulus_in_GPa": 73, "Young's_modulus_in_GPa": 187}, "structure": {"cell": {"a": 5.887}, "sites": [["Ti", "4a", 0, 0, 0], ["Co", "4c", 0.25, 0.25, 0.25], ["Sb", "4b", 0.5, 0.5, 0.5]], "relaxed_in": "optB88-vdW", "starting_structure": "a calculated one from the Materials Project"}, "notes_on_the_results": {"notes": ["Elastic constants in GPa (atoms relaxed under strains of about 1%): C₁₁ = 257, C₁₂ = 84.3, C₄₄ = 65.4.", "A polycrystal, by Hill's mean: bulk modulus 142 GPa, shear modulus 73.2 GPa, Young's modulus 187 GPa, Poisson's ratio 0.28."]}, "run_times": {"this_calculation": ["The learned potential PET-OMat, finite-difference Hessian to precondition DFT's relaxation, 2 runs (3 atoms): 8 s each on 4 vCPUs (AMD EPYC).", "VASP, optB88-vdW relaxation in a fixed cell for the elastic constants, 2 runs (3 atoms, 7×7×7 k-mesh): 50 s (2 steps) and 79 s (3 steps) on 16 vCPUs (Intel Xeon).", "Together these used 35 vCPU-minutes."]}}